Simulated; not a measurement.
{"formula": "Ba2YNbO6", "space_group": "Fm-3m", "property": "Seebeck coefficient against doping and temperature", "of": {"carriers": "electrons"}, "method": {"name": "Boltzmann equation at a constant relaxation time, on r²SCAN's bands with spin–orbit coupling", "program": "The DFT code and BoltzTraP2 26.3.1"}, "notes": ["BoltzTraP2 interpolated the bands from 103 k-points that symmetry leaves distinct, and misses further points near the edges by about 1 meV.", "Each mass is that of one parabolic band with as many electrons and the same conductivity or Seebeck coefficient.", "While one sign of carrier conducts, the coefficient depends on how the relaxation time changes with energy, and not on its length. The second set of values has scattering in proportion to the density of states, which in doped crystals missed measurements by more, nearly always falling short, and sometimes had the wrong sign.", "Doping only moves the Fermi level in the static crystal's bands, which is crude at 10²¹ per cm³. Phonon drag and polarons are left out, and whether the crystal can be so doped or so heated isn't calculated.", "The remaining notes are on the crystal's structure and ground state.", "In a wide-gap oxide of Ti, V, Nb, Ta, Mo or W, the gap in r²SCAN is typically 0 to 15% below the measured edge of absorption, by our tests."], "caution": "Some of these results are doubtful; see the notes after them.", "values": {"net_doping_per_cm3": [1e+18, 1e+19, 1e+20, 1e+21], "seebeck_coefficient_microvolt_per_K": {"300 K": [-674, -476, -280, -93], "600 K": [-739, -541, -343, -148], "900 K": [-775, -577, -378, -182]}, "seebeck_coefficient_with_scattering_by_density_of_states_microvolt_per_K": {"300 K": [-623, -427, -243, -85], "600 K": [-718, -520, -324, -137], "900 K": [-759, -560, -363, -168]}, "conductivity_over_relaxation_time_1e18_per_ohm_m_s": {"300 K": [0.035, 0.35, 3.5, 34], "600 K": [0.034, 0.34, 3.3, 33], "900 K": [0.032, 0.32, 3.2, 31]}, "fermi_level_above_the_conduction_band_bottom_eV": {"300 K": [-0.13, -0.07, -0.01, 0.09], "600 K": [-0.32, -0.2, -0.08, 0.08], "900 K": [-0.52, -0.35, -0.16, 0.05]}, "conductivity_mass_in_electron_masses": {"300 K": [0.81, 0.81, 0.81, 0.83], "600 K": [0.84, 0.84, 0.84, 0.87], "900 K": [0.88, 0.88, 0.88, 0.9]}, "seebeck_mass_in_electron_masses": {"300 K": [4.1, 4.1, 4.0, 3.3], "600 K": [3.4, 3.4, 3.3, 3.0], "900 K": [3.0, 3.0, 2.9, 2.7]}, "highest_power_factor_over_relaxation_time_1e10_W_per_m_K2_s": {"300 K": 37, "600 K": 72, "900 K": 100}, "doping_at_that_power_factor_per_cm3": {"300 K": 4e+20, "600 K": 8e+20, "900 K": 1e+21}, "seebeck_coefficient_at_that_power_factor_microvolt_per_K": {"300 K": -164, "600 K": -170, "900 K": -182}, "gap_of_these_bands_eV": 3.51}, "structure": {"cell": {"a": 8.46}, "sites": [["Ba", "8c", 0.25, 0.25, 0.25], ["Y", "4a", 0, 0, 0], ["Nb", "4b", 0.5, 0.5, 0.5], ["O", "24e", 0.2641, 0, 0]], "relaxed_in": "r²SCAN", "starting_structure": "a measured one from the Crystallography Open Database"}, "ground_state": {"method": "r²SCAN", "program": "dft", "energy_above_hull_meV_per_atom": 0, "magnetic_order": "none"}, "notes_on_the_results": {"notes": ["The bands have a gap of 3.51 eV, against a gap of 3.53 eV without spin–orbit coupling.", "Within 0.3 eV of their bottom, the conduction bands have minima at Γ (one valley, shared by 2 bands) and at Γ (one valley, 0.07 eV higher).", "The highest power factor is sought among the dopings of 10¹⁷ to 10²¹ per cm³ that give the coefficient the carriers' own sign, and leave the Fermi level within 0.5 eV of the gap. At 900 K it is still rising at one of those limits."], "on_the_method": {"known_error": "In our only tests with gaps over 1 eV in r²SCAN, on three oxides and TiCoSb, whose gaps reach 2.2 eV, it fell short of all 14 measured coefficients, typically by a third."}}, "run_times": {"this_property": ["r²SCAN+SOC single point with band energies, 3 runs (10 atoms, 4×4×4 k-mesh): from 8 s (bands at 20 k-points) to 13 s (bands at 59 k-points) on 16 vCPUs (AMD EPYC), summing to 32 s.", "BoltzTraP2, band interpolation and Boltzmann transport (10 atoms, 12 bands, 103 irreducible k-points): 7 s on 4 vCPUs (Intel Xeon).", "BoltzTraP2, band interpolation and search for valleys (10 atoms, 12 bands, 103 irreducible k-points): 3 s on 4 vCPUs (Intel Xeon).", "Together these used 9.2 vCPU-minutes."]}}